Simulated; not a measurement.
{"formula": "CsNaAgH3", "space_group": "P2_1/m", "property": "relaxed structure and formation energy", "method": {"name": "r²SCAN", "program": "dft", "known_error": "On compounds other than oxides and halides in our tests, it missed measured formation enthalpies by 0.06 eV per atom and volumes by 1.6% on average. Its competing phases and elements may have used any of our builds. Put on one zero, their energies agreed within 0.13 meV per atom in nine of ten, but about one magnetic run in fifty ended in another state."}, "notes": ["The hull is built from a list of measured and predicted phases of these elements, in the same method. Most of those were relaxed by a learned potential and then loosely by DFT, which in a few left the potential's cell as it was.", "In our tests the cohesive energies of 22 transition metals missed by 0.4 eV per atom on average, and a compound carries its elements' errors in proportion.", "The formation energy leaves out zero-point energy, which matters with so much hydrogen.", "A label such as H1 counts that element's sites, in the structure's order.", "The formation energy is relative to bcc Cs, bcc Na, fcc Ag and H₂ molecules.", "Our list of phases has no other structure of this formula, so none was compared.", "The gap in r²SCAN is typically 20 to 30% too narrow, by our tests."], "structure": {"cell": {"a": 7.383, "b": 3.887, "c": 9.572, "beta": 115.19}, "sites": [["Cs", "2e", 0.3022, 0.25, 0.2743], ["Na", "2e", 0.1486, 0.25, 0.646], ["Ag", "2e", 0.6594, 0.25, 0.0499], ["H", "2e", 0.4806, 0.25, 0.8611], ["H", "2e", 0.7912, 0.25, 0.5001], ["H", "2e", 0.8811, 0.25, 0.209]], "relaxed_in": "r²SCAN", "before_relaxation": {"source": "a calculated one from the Alexandria database", "space_group": "P2_1/m", "cell": {"a": 8.153, "b": 3.807, "c": 8.574, "beta": 110.42}, "sites": [["Cs", "2e", 0.2491, 0.25, 0.2388], ["Na", "2e", 0.1432, 0.25, 0.6443], ["Ag", "2e", 0.6346, 0.25, 0.0658], ["H", "2e", 0.4491, 0.25, 0.859], ["H", "2e", 0.8375, 0.25, 0.5257], ["H", "2e", 0.8633, 0.25, 0.1402]]}}, "values": {"formation_energy_eV_per_atom": -0.123, "energy_above_hull_meV_per_atom": 67, "cohesive_energy_eV_per_atom": 2.06, "band_gap_eV": 2.44, "gap_is_direct": false, "least_direct_gap_eV": 2.53, "density_g_per_cm3": 3.56, "volume_Å3_per_atom": 20.72, "magnetic_order": "none", "dimensions_of_bonding": 3, "is_polar": false, "nearest_neighbours_Å": {"Ag–H": 1.7, "Na–H": 2.4, "Cs–H": 2.9}, "neighbours": {"Cs": "6 H at 2.90 to 3.33 Å", "Na": "6 H at 2.40 to 2.54 Å [NaH₆ octahedron, angles 78 to 105°]", "Ag": "2 H at 1.70 and 1.73 Å (163° apart) and 2 Ag at 2.88 Å (Ag–Ag–Ag 85°)", "H1": "1 Ag at 1.73 Å, 1 Na at 2.44 Å and 2 Cs at 3.13 Å", "H2": "3 Na (1 at 2.40 and 2 at 2.54 Å) and 3 Cs (2 at 3.19 and 1 at 3.33 Å)", "H3": "1 Ag at 1.70 Å, 2 Na at 2.45 Å and 1 Cs at 2.90 Å"}, "shortest_distances_of_other_pairs_Å": {"Na–Ag": 3.28, "Na–Na": 3.34, "Cs–Ag": 3.77, "Cs–Cs": 3.89}, "lowest_mixture_of_other_formulas": [{"formula": "Cs2AgH3", "space_group": "P2_1/c", "share_of_atoms": 0.5, "formation_energy_eV_per_atom": -0.187, "structure_is_from": "our own calculations"}, {"formula": "NaH", "space_group": "Fm-3m", "share_of_atoms": 0.333, "formation_energy_eV_per_atom": -0.288, "structure_is_from": "the Materials Project"}, {"formula": "Ag", "share_of_atoms": 0.083}, {"formula": "H2", "share_of_atoms": 0.083}], "energy_above_that_mixture_meV_per_atom": 67}, "notes_on_the_results": {"notes": ["DFT reaches this structure both by itself and after a learned potential has taken the relaxation's first steps. No distortion of lower symmetry was looked for, except any that an order of spins or orbitals brings, so the crystal may be unstable against one.", "Through its 6 H, Na shares edges with 4 Na. That count leaves out Cs and Ag.", "No moments survive from a start with parallel spins.", "The band gap is indirect, from a point near k = (0, 0.22, 0) to Γ. The least direct gap lies at Γ. Here k is in the reciprocal axes of the conventional cell."]}, "run_times": {"relaxation_and_ground_state": ["The learned potential PET-MAD, first guess at the structure, which DFT may not use (12 atoms): 13 s on 4 vCPUs (AMD EPYC).", "r²SCAN single point, 3 runs (12 atoms): from 15 s (36 k-points, spin-polarised) to 18 s (48 k-points, spin-polarised) on 4 vCPUs (Intel Xeon), summing to 50 s.", "r²SCAN relaxation (12 atoms, 48 k-points, 8 steps): 8 s on 16 vCPUs (Intel Xeon).", "r²SCAN relaxation, 4 runs (12 atoms): from 10 s (36 k-points, 2 steps) to 29 s (36 k-points, 10 steps) on 4 vCPUs (Intel Xeon), summing to 63 s.", "r²SCAN single point with band energies (12 atoms, 36 k-points, bands at 101 k-points): 9 s on 16 vCPUs (Intel Xeon).", "r²SCAN single point with band energies (12 atoms, 36 k-points, bands at 47 k-points): 16 s on 4 vCPUs (Intel Xeon).", "Together these used 14 vCPU-minutes."]}}